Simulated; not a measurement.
{"material": "amorphous Nb₀.₉B₀.₁O₂.₄ on 4H-SiC", "family": "amorphous insulators on GaN and silicon carbide", "design": {"channel": "4H-SiC", "host": "Nb", "guest": "B", "share": 0.1, "nitrogen": 0}, "what": "one cell of amorphous Nb₀.₉B₀.₁O₂.₄", "formula": "Nb27B3O72", "method": "Quenched from the melt with the learned potential PET-MAD, which also gave the vibrations, and relaxed with its cell in r²SCAN (our DFT code). The gap with vibrations is from one snapshot, so its difference from the gap at rest is noisy. A gap is at Γ. It passes over one filled level for every 20 anions, and up to as many empty ones that are spread over fewer than ten atoms. The number of empty levels that are passed over is 0 in r²SCAN, 0 in HSE06, and in dielectric-dependent PBE0 0 at rest and 1 in the snapshot. So those four gaps may not all end on the same level. With no empty level passed over in each, and the same filled ones, the gaps would be 3.50, 4.54, 5.64 and 4.91 eV. Our DFT code is version 0.2.0, and VASP is version 6.6.1, in our patched build r10. PET-MAD gives forces in two ways, as the gradient of its energy and by a quicker direct prediction, which needn't agree with it. This cell was quenched with the gradient, and the glasses in the method's own check against measurements with the direct forces. The optical permittivity is from r²SCAN in VASP.", "check_against_measurements": {"summary": "Barriers for holes were compared with 18 photoemission values from three groups, mostly of simple oxides on GaN. A change of insulator within one group's values was 0.63 eV off, against 1.03 eV for predicting no change, but among the metal oxides alone it was hardly better than predicting no change. Barriers for electrons failed the same check (1.6 eV off, no better than no change), and oxynitrides, the interface's own dipole and the other properties are unchecked.", "properties": {"barrier for holes": {"bar": "missed, with an error in a change of 0.63 eV, where 0.5 was allowed and predicting no change gives 1.03", "least_change_taken_as_resolved": "0.65 eV"}}, "failed": {"barrier for electrons": "an error in a change of 1.63 eV, against a bar of 0.50 and 1.60 for predicting no change"}}, "known_limit": "Against 12 measured cases on GaN and SiC, ten of this method's conduction edges were within about 0.8 eV, as often high as low. MgO's was about 3 eV too low, and that of an oxide of Al and Ti 1.5 eV too high. So a change in the barrier for electrons between insulators was no better than predicting none.", "caveats": ["By our own rule, a cell is partly crystallised if its cations' strongest Bragg peak is over half a perfect crystal's. Glassy ones have 0.15 to 0.4 of it, and some lie between.", "The hybrid's gaps of these glasses can miss those of real films by about 2 eV either way. Silica's is 9.9 eV against a measured 8.9 (Afanas'ev and Stesmans, 2000), and MgO's barriers on GaN are 2.3 eV for holes and 0.1 for electrons, against a measured 1.2 and 2.8 (Supardan and colleagues, 2019)."], "quench_ps": 13.8, "partly_crystallised": false, "density_g_cm3": 3.446, "optical_permittivity_zz": 3.494, "gap_ev": {"r2scan": 3.499, "hse06": 4.538, "dielectric_dependent_pbe0": 5.636, "dielectric_dependent_pbe0_with_vibrations": 5.222}, "cations": {"B": {"anions_around": 3.333, "median_bond_angstrom": 1.386}, "Nb": {"anions_around": 5.296, "median_bond_angstrom": 1.931}}, "largest_force_left_ev_angstrom": 0.165, "structure_from_learned_potential": {"lattice_angstrom": [[12.129, 0.0, 0.0], [0.0, 12.129, 0.0], [0.0, 0.0, 12.129]], "sites_fractional": [["B", 0.3032, 0.5473, 0.5337], ["Nb", 0.1822, 0.926, 0.7914], ["O", 0.863, 0.2965, 0.8525], ["O", 0.0651, 0.1262, 0.2772], ["Nb", 0.9329, 0.3309, 0.702], ["O", 0.4765, 0.8284, 0.9821], ["O", 0.7163, 0.8039, 0.6234], ["Nb", 0.1704, 0.3338, 0.5061], ["O", 0.2182, 0.0403, 0.6942], ["O", 0.8467, 0.0217, 0.7931], ["B", 0.3146, 0.9164, 0.2479], ["O", 0.8351, 0.4101, 0.6138], ["O", 0.0569, 0.3155, 0.3983], ["O", 0.8615, 0.5021, 0.0022], ["Nb", 0.3365, 0.145, 0.6799], ["Nb", 0.9893, 0.5638, 0.9013], ["O", 0.2278, 0.4698, 0.4754], ["O", 0.8237, 0.1096, 0.3103], ["O", 0.0101, 0.699, 0.0072], ["O", 0.8775, 0.1138, 0.0018], ["Nb", 0.2634, 0.6892, 0.34], ["O", 0.9605, 0.5593, 0.3178], ["O", 0.9684, 0.1235, 0.4959], ["O", 0.75, 0.8953, 0.3914], ["O", 0.2651, 0.4468, 0.09], ["O", 0.5433, 0.2165, 0.9364], ["O", 0.5324, 0.4358, 0.7591], ["O", 0.3502, 0.5876, 0.2469], ["Nb", 0.5402, 0.4849, 0.6146], ["O", 0.3673, 0.5961, 0.8205], ["Nb", 0.2409, 0.6793, 0.7535], ["Nb", 0.9128, 0.975, 0.9377], ["O", 0.455, 0.6058, 0.03], ["Nb", 0.744, 0.5894, 0.9554], ["Nb", 0.7109, 0.0507, 0.3913], ["O", 0.0374, 0.9283, 0.8334], ["O", 0.2323, 0.9867, 0.2713], ["O", 0.6049, 0.6399, 0.8481], ["O", 0.0612, 0.3571, 0.6151], ["Nb", 0.749, 0.3073, 0.5144], ["Nb", 0.6332, 0.8451, 0.9942], ["O", 0.019, 0.9303, 0.049], ["O", 0.469, 0.7969, 0.6969], ["O", 0.444, 0.4034, 0.9707], ["Nb", 0.5787, 0.325, 0.0428], ["O", 0.2053, 0.2456, 0.1555], ["O", 0.9951, 0.302, 0.0755], ["O", 0.3295, 0.8248, 0.3128], ["O", 0.1405, 0.6941, 0.2257], ["O", 0.4273, 0.0956, 0.5845], ["Nb", 0.9604, 0.1932, 0.3681], ["O", 0.9742, 0.4599, 0.7899], ["Nb", 0.0015, 0.6914, 0.3434], ["Nb", 0.5076, 0.065, 0.1707], ["O", 0.6942, 0.7065, 0.0473], ["O", 0.3989, 0.4824, 0.5665], ["Nb", 0.6016, 0.757, 0.7262], ["O", 0.1862, 0.2824, 0.9184], ["O", 0.0801, 0.4835, 0.9896], ["Nb", 0.0634, 0.7917, 0.1101], ["O", 0.7679, 0.0213, 0.5475], ["O", 0.8033, 0.8874, 0.979], ["O", 0.6257, 0.4043, 0.5142], ["O", 0.9398, 0.9275, 0.6056], ["O", 0.8396, 0.3107, 0.396], ["O", 0.573, 0.1974, 0.1421], ["O", 0.2442, 0.2188, 0.4056], ["Nb", 0.8213, 0.8583, 0.5268], ["O", 0.3829, 0.1345, 0.2329], ["Nb", 0.15, 0.3442, 0.0404], ["O", 0.6649, 0.1846, 0.4648], ["O", 0.6417, 0.8636, 0.84], ["O", 0.1907, 0.8104, 0.6836], ["O", 0.8402, 0.6424, 0.8511], ["O", 0.5149, 0.406, 0.1669], ["O", 0.6395, 0.4663, 0.9624], ["O", 0.2238, 0.8292, 0.0769], ["O", 0.581, 0.0302, 0.3054], ["O", 0.9921, 0.176, 0.7117], ["O", 0.2477, 0.0004, 0.9196], ["Nb", 0.8911, 0.0722, 0.6554], ["Nb", 0.2277, 0.1491, 0.2724], ["B", 0.4627, 0.1365, 0.9195], ["O", 0.1357, 0.6974, 0.4301], ["O", 0.249, 0.592, 0.6302], ["O", 0.9036, 0.7453, 0.4607], ["O", 0.2695, 0.2722, 0.6175], ["O", 0.3885, 0.9336, 0.1614], ["O", 0.4413, 0.0602, 0.0013], ["O", 0.736, 0.3072, 0.0666], ["Nb", 0.4868, 0.5287, 0.8869], ["Nb", 0.3346, 0.8994, 0.9985], ["O", 0.2815, 0.8087, 0.8651], ["O", 0.1134, 0.6359, 0.8194], ["Nb", 0.8678, 0.2685, 0.9994], ["O", 0.3382, 0.6335, 0.4612], ["Nb", 0.3986, 0.5042, 0.1286], ["O", 0.5971, 0.6216, 0.6245], ["O", 0.958, 0.7929, 0.224], ["O", 0.4107, 0.1391, 0.8202], ["O", 0.6171, 0.9576, 0.0937], ["O", 0.8063, 0.2158, 0.637]]}, "structure_after_r2scan": {"lattice_angstrom": [[11.683, 0.599, 0.131], [0.599, 12.646, -0.229], [0.131, -0.229, 12.079]], "sites_fractional": [["B", 0.2797, 0.5234, 0.5186], ["Nb", 0.2396, 0.9097, 0.7975], ["O", 0.8675, 0.274, 0.8245], ["O", 0.0409, 0.157, 0.2954], ["Nb", 0.9699, 0.2962, 0.6825], ["O", 0.5001, 0.8158, 0.015], ["O", 0.6771, 0.8184, 0.637], ["Nb", 0.194, 0.301, 0.5353], ["O", 0.3002, 0.0211, 0.7079], ["O", 0.8761, 0.0148, 0.794], ["B", 0.2706, 0.9023, 0.2561], ["O", 0.8489, 0.3947, 0.6245], ["O", 0.0388, 0.2675, 0.5102], ["O", 0.871, 0.5083, 0.9954], ["Nb", 0.4093, 0.1114, 0.6655], ["Nb", 0.9964, 0.5411, 0.8821], ["O", 0.2127, 0.4336, 0.4893], ["O", 0.8002, 0.107, 0.3791], ["O", 0.9836, 0.6798, 0.9945], ["O", 0.9109, 0.1173, 0.0007], ["Nb", 0.2148, 0.6869, 0.3385], ["O", 0.9079, 0.5685, 0.3218], ["O", 0.9955, 0.0535, 0.5005], ["O", 0.6764, 0.9375, 0.4262], ["O", 0.2739, 0.4434, 0.1255], ["O", 0.5758, 0.2587, 0.9186], ["O", 0.5579, 0.4575, 0.7419], ["O", 0.3464, 0.6338, 0.2264], ["Nb", 0.5277, 0.5181, 0.6064], ["O", 0.3651, 0.5856, 0.7797], ["Nb", 0.22, 0.6706, 0.7372], ["Nb", 0.9333, 0.9793, 0.9354], ["O", 0.4076, 0.6351, 0.0009], ["Nb", 0.7495, 0.5988, 0.9494], ["Nb", 0.647, 0.0888, 0.4394], ["O", 0.0913, 0.952, 0.8398], ["O", 0.2117, 0.9992, 0.2765], ["O", 0.5896, 0.6566, 0.85], ["O", 0.1301, 0.3268, 0.6789], ["Nb", 0.7523, 0.3339, 0.5198], ["Nb", 0.6504, 0.8618, 0.0102], ["O", 0.0261, 0.8997, 0.0407], ["O", 0.4344, 0.8444, 0.7473], ["O", 0.4456, 0.4335, 0.9647], ["Nb", 0.593, 0.3571, 0.0396], ["O", 0.1833, 0.2508, 0.1568], ["O", 0.0214, 0.309, 0.0105], ["O", 0.2586, 0.8262, 0.3338], ["O", 0.1034, 0.6605, 0.2294], ["O", 0.51, 0.0643, 0.5537], ["Nb", 0.9388, 0.1655, 0.4159], ["O", 0.9799, 0.4298, 0.7891], ["Nb", 0.9505, 0.6931, 0.3384], ["Nb", 0.5176, 0.1064, 0.1503], ["O", 0.7201, 0.7254, 0.0435], ["O", 0.394, 0.4777, 0.5511], ["Nb", 0.5716, 0.7753, 0.7457], ["O", 0.2702, 0.2843, 0.9363], ["O", 0.1184, 0.4826, 0.9636], ["Nb", 0.0414, 0.7609, 0.0982], ["O", 0.751, 0.0368, 0.586], ["O", 0.8053, 0.9204, 0.9827], ["O", 0.6456, 0.4596, 0.5098], ["O", 0.9159, 0.9002, 0.6055], ["O", 0.841, 0.3099, 0.3962], ["O", 0.558, 0.2477, 0.1361], ["O", 0.2423, 0.2124, 0.3946], ["Nb", 0.7746, 0.8759, 0.5381], ["O", 0.3677, 0.1127, 0.1925], ["Nb", 0.1822, 0.3515, 0.0348], ["O", 0.6422, 0.232, 0.5108], ["O", 0.64, 0.8651, 0.8562], ["O", 0.207, 0.8071, 0.6789], ["O", 0.8328, 0.624, 0.8284], ["O", 0.528, 0.4614, 0.1562], ["O", 0.6421, 0.4903, 0.9541], ["O", 0.2055, 0.749, 0.0761], ["O", 0.5707, 0.1094, 0.3079], ["O", 0.0126, 0.1491, 0.7049], ["O", 0.3032, 0.938, 0.9431], ["Nb", 0.9032, 0.0525, 0.6429], ["Nb", 0.2075, 0.1499, 0.2628], ["B", 0.5186, 0.1698, 0.9011], ["O", 0.0833, 0.7042, 0.4336], ["O", 0.2248, 0.5864, 0.61], ["O", 0.8365, 0.7667, 0.4416], ["O", 0.3282, 0.2271, 0.6048], ["O", 0.3373, 0.8796, 0.1634], ["O", 0.5009, 0.107, 0.9866], ["O", 0.7549, 0.3255, 0.0537], ["Nb", 0.4855, 0.542, 0.8719], ["Nb", 0.3367, 0.8105, 0.0178], ["O", 0.2674, 0.7643, 0.8682], ["O", 0.0823, 0.6358, 0.7942], ["Nb", 0.8861, 0.2645, 0.9713], ["O", 0.2935, 0.5892, 0.4264], ["Nb", 0.3876, 0.5347, 0.1189], ["O", 0.538, 0.6601, 0.6298], ["O", 0.9237, 0.7832, 0.2117], ["O", 0.4873, 0.1454, 0.7937], ["O", 0.6101, 0.9721, 0.1208], ["O", 0.854, 0.2053, 0.5864]]}, "run_times": ["r²SCAN and HSE06 on the channel's crystal in our DFT code (8 atoms): 8 s on 16 vCPUs (Intel Xeon).", "melt and quench of the insulator on the channel with PET-MAD, 10 runs (275 atoms): 744 to 1,250 s each on 16 vCPUs (AMD EPYC, Intel Xeon).", "r²SCAN relaxation of the stack in our DFT code, 10 runs (371 atoms): 296 to 880 s each on 16 vCPUs (Intel Xeon).", "melt, quench and vibrations of the glass with PET-MAD, on its energy's gradient, 6 runs (102 atoms): 3,008 to 3,719 s each on 4 vCPUs (AMD EPYC).", "r²SCAN relaxation of the glass in our DFT code, 6 runs (102 atoms): 247 to 1,362 s each on 16 vCPUs (AMD EPYC, Intel Xeon).", "levels of the glass in our DFT code, once with HSE06 and twice with dielectric-dependent PBE0, 6 runs (102 atoms): 253 to 508 s each on 16 vCPUs (AMD EPYC)."]}